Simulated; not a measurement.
{"formula": "Cs2AgBiCl6", "space_group": "Fm-3m", "property": "formation and cohesive energy", "units": {"formation energy": "eV per atom", "cohesive energy": "eV per atom"}, "notes": ["The measured volume is a single paper's, mostly at room temperature, and other papers' can differ from it by 1 or 2%.", "These energies are for 0 K, without zero-point motion, and without spin–orbit coupling unless their method names it.", "The starting structure is a measured one from the Crystallography Open Database, with 10 atoms in the primitive cell.", "A method without structure_from relaxed the crystal itself. Its time sums all of its runs on this crystal, with any search of magnetic orders. A method with structure_from starts from that ground state, whose runs its time leaves out, and so does one with relaxed_again_from, which then relaxes the crystal by its own method. Runs on elements and free atoms, which many crystals share, are mostly left out too. Machines differ, so like runs' times can differ severalfold. K-points are counted before symmetry."], "calculated": {"the local density approximation": [{"method": "LDA", "program": "our DFT code", "notes": ["Its PAW files were made for PBE, and in tests two programs' LDA formation energies typically differed by 0.01 eV per atom, and by 0.02 in oxides."], "values": {"formation energy": -1.524}, "volume_above_measured_percent": -8.3, "vCPU_hours": 0.02, "longest_run": "Our DFT code, LDA relaxation (10 atoms, 3×3×3 k-mesh, 5 steps): 7 s on 4 vCPUs (AMD EPYC)"}], "GGAs": [{"method": "BLYP", "program": "our DFT code", "values": {"formation energy": -1.407}, "volume_above_measured_percent": 11.8, "vCPU_hours": 0.043, "longest_run": "Our DFT code, BLYP relaxation (10 atoms, 3×3×3 k-mesh, 5 steps): 8 s on 4 vCPUs (AMD EPYC)"}, {"method": "PBE", "program": "VASP 6.6.1", "values": {"formation energy": -1.381}, "volume_above_measured_percent": 4.3}, {"method": "PBE", "program": "our DFT code", "values": {"formation energy": -1.39}, "volume_above_measured_percent": 4.5, "vCPU_hours": 0.047, "longest_run": "Our DFT code, PBE relaxation (10 atoms, 3×3×3 k-mesh, 5 steps): 8 s on 4 vCPUs (Intel Xeon)"}, {"method": "PBEsol", "program": "our DFT code", "values": {"formation energy": -1.4}, "volume_above_measured_percent": -3.2, "vCPU_hours": 0.034, "longest_run": "Our DFT code, PBEsol relaxation (10 atoms, 3×3×3 k-mesh, 5 steps): 8 s on 4 vCPUs (Intel Xeon)"}, {"method": "PBEsol", "program": "VASP 6.6.1", "values": {"formation energy": -1.392}, "volume_above_measured_percent": -3.3}, {"method": "revPBE", "program": "our DFT code", "values": {"formation energy": -1.321}, "volume_above_measured_percent": 11.7, "vCPU_hours": 0.051, "longest_run": "Our DFT code, revPBE relaxation (10 atoms, 3×3×3 k-mesh, 5 steps): 10 s on 4 vCPUs (Intel Xeon)"}, {"method": "RPBE", "program": "our DFT code", "values": {"formation energy": -1.339}, "volume_above_measured_percent": 14.0, "vCPU_hours": 0.041, "longest_run": "Our DFT code, RPBE relaxation (10 atoms, 3×3×3 k-mesh, 6 steps): 9 s on 4 vCPUs (AMD EPYC)"}], "GGAs with dispersion forces": [{"method": "BEEF-vdW", "program": "VASP 6.6.1", "values": {"formation energy": -1.524}, "volume_above_measured_percent": 8.9}, {"method": "optB86b-vdW", "program": "VASP 6.6.1", "values": {"formation energy": -1.546}, "volume_above_measured_percent": -1.2}, {"method": "optB88-vdW", "program": "VASP 6.6.1", "values": {"formation energy": -1.586}, "volume_above_measured_percent": 0.1}, {"method": "PBE+D3", "program": "our DFT code", "values": {"formation energy": -1.481}, "volume_above_measured_percent": 0.3, "vCPU_hours": 0.029, "longest_run": "Our DFT code, PBE+D3 relaxation (10 atoms, 3×3×3 k-mesh, 4 steps): 6 s on 4 vCPUs (AMD EPYC)"}, {"method": "rev-vdW-DF2", "program": "VASP 6.6.1", "values": {"formation energy": -1.509}, "volume_above_measured_percent": -0.6}, {"method": "revPBE+D3", "program": "our DFT code", "values": {"formation energy": -1.477}, "volume_above_measured_percent": 2.2, "vCPU_hours": 0.038, "longest_run": "Our DFT code, revPBE+D3 relaxation (10 atoms, 3×3×3 k-mesh, 5 steps): 10 s on 4 vCPUs (Intel Xeon)"}, {"method": "rVV10", "program": "VASP 6.6.1", "values": {"formation energy": -1.545}, "volume_above_measured_percent": 0.7}, {"method": "vdW-DF-cx", "program": "VASP 6.6.1", "values": {"formation energy": -1.5}, "volume_above_measured_percent": -2.1}, {"method": "vdW-DF2", "program": "VASP 6.6.1", "values": {"formation energy": -1.612}, "volume_above_measured_percent": 8.9}, {"method": "vdW-DF3-opt2", "program": "VASP 6.6.1", "values": {"formation energy": -1.529}, "volume_above_measured_percent": -1.9}], "meta-GGAs": [{"method": "LAK", "program": "VASP 6.6.1", "values": {"formation energy": -1.698}, "volume_above_measured_percent": 3.2}, {"method": "MS2", "program": "VASP 6.6.1", "values": {"formation energy": -1.433}, "volume_above_measured_percent": 0.4}, {"method": "revTPSS", "program": "VASP 6.6.1", "notes": ["In our tests this functional took one or more elements, which it isn't run on, to energies that seem too low by over 0.1 eV per atom. A compound could do the same."], "values": {"formation energy": -1.37}, "volume_above_measured_percent": 1.6}, {"method": "r²SCAN", "program": "our DFT code", "values": {"formation energy": -1.591, "cohesive energy": 3.02}, "volume_above_measured_percent": 0.7, "vCPU_hours": 0.048, "longest_run": "Our DFT code, r²SCAN relaxation (10 atoms, 3×3×3 k-mesh, 3 steps): 9 s on 4 vCPUs (Intel Xeon)"}, {"method": "r²SCAN", "program": "VASP 6.6.1", "values": {"formation energy": -1.585, "cohesive energy": 3.0}, "volume_above_measured_percent": 0.5}, {"method": "r²SCAN", "program": "ABINIT 10.8.3", "values": {"formation energy": -1.585}, "volume_above_measured_percent": 0.9}, {"method": "r²SCAN+D3", "program": "our DFT code", "values": {"formation energy": -1.638}, "volume_above_measured_percent": -1.3, "vCPU_hours": 0.042, "longest_run": "Our DFT code, r²SCAN+D3 relaxation (10 atoms, 3×3×3 k-mesh, 5 steps): 12 s on 4 vCPUs (AMD EPYC)"}, {"method": "r²SCAN+D4", "program": "our DFT code", "values": {"formation energy": -1.624}, "volume_above_measured_percent": -0.6, "vCPU_hours": 0.043, "longest_run": "Our DFT code, r²SCAN+D4 relaxation (10 atoms, 3×3×3 k-mesh, 5 steps): 16 s on 4 vCPUs (Intel Xeon)"}, {"method": "r²SCAN+rVV10", "program": "our DFT code", "values": {"formation energy": -1.65, "cohesive energy": 3.16}, "volume_above_measured_percent": -2.0, "vCPU_hours": 0.088, "longest_run": "Our DFT code, r²SCAN+rVV10 relaxation (10 atoms, 3×3×3 k-mesh, 5 steps): 27 s on 4 vCPUs (AMD EPYC)"}, {"method": "r²SCAN-L", "program": "VASP 6.6.1", "notes": ["In our tests this functional took one or more elements, which it isn't run on, to energies that seem too low by over 0.1 eV per atom. A compound could do the same."], "values": {"formation energy": -1.55}, "volume_above_measured_percent": 0.5}, {"method": "SCAN", "program": "VASP 6.6.1", "values": {"formation energy": -1.559}, "volume_above_measured_percent": -0.5}, {"method": "r²SCAN+rVV10, corrected for spin–orbit coupling", "program": "our DFT code", "structure_from": "r²SCAN+rVV10", "spin_orbit_shift_from": {"formation energy": "r²SCAN+rVV10+SOC in our DFT code"}, "values": {"formation energy": -1.609}, "vCPU_hours": 0.21, "longest_run": "Our DFT code, r²SCAN+rVV10+SOC single point with band energies (10 atoms, 3×3×3 k-mesh, with a search for the band edges over many further k-points): 35 s on 16 vCPUs (AMD EPYC)"}, {"method": "r²SCAN, corrected for spin–orbit coupling", "program": "our DFT code", "structure_from": "r²SCAN", "spin_orbit_shift_from": {"formation energy": "r²SCAN+SOC in our DFT code"}, "values": {"formation energy": -1.548}, "vCPU_hours": 0.21, "longest_run": "Our DFT code, r²SCAN+SOC single point with band energies (10 atoms, 3×3×3 k-mesh, bands at 7 k-points): 45 s on 4 vCPUs (Intel Xeon)"}], "hybrid functionals": [{"method": "B3LYP", "program": "our DFT code", "values": {"formation energy": -1.489}, "volume_above_measured_percent": 8.6, "vCPU_hours": 0.36, "longest_run": "Our DFT code, B3LYP relaxation (10 atoms, 16 k-points, 5 steps): 44 s on 16 vCPUs (AMD EPYC)"}, {"method": "HSE06", "program": "our DFT code", "values": {"formation energy": -1.452}, "volume_above_measured_percent": 2.8, "vCPU_hours": 0.36, "longest_run": "Our DFT code, HSE06 relaxation (10 atoms, 16 k-points, 4 steps): 30 s on 16 vCPUs (AMD EPYC)"}, {"method": "HSE06", "program": "VASP 6.6.1", "values": {"formation energy": -1.444}, "volume_above_measured_percent": 3.7}, {"method": "HSE06+D3", "program": "our DFT code", "values": {"formation energy": -1.561}, "volume_above_measured_percent": -2.3, "vCPU_hours": 0.38, "longest_run": "Our DFT code, HSE06+D3 relaxation (10 atoms, 16 k-points, 4 steps): 32 s on 16 vCPUs (AMD EPYC)"}, {"method": "HSEsol", "program": "our DFT code", "values": {"formation energy": -1.464}, "volume_above_measured_percent": -2.5, "vCPU_hours": 0.37, "longest_run": "Our DFT code, HSEsol single point with band energies (10 atoms, 3×3×3 k-mesh, bands at 3 k-points): 41 s on 16 vCPUs (Intel Xeon)"}, {"method": "PBE0", "program": "our DFT code", "values": {"formation energy": -1.463}, "volume_above_measured_percent": 2.9, "vCPU_hours": 0.24, "longest_run": "Our DFT code, PBE0 relaxation (10 atoms, 16 k-points, 5 steps): 24 s on 16 vCPUs (Intel Xeon)"}, {"method": "r²SCAN0", "program": "our DFT code", "values": {"formation energy": -1.601}, "volume_above_measured_percent": 0.3, "vCPU_hours": 0.31, "longest_run": "Our DFT code, r²SCAN0 relaxation (10 atoms, 16 k-points, 4 steps): 32 s on 16 vCPUs (AMD EPYC)"}, {"method": "r²SCANh", "program": "our DFT code", "values": {"formation energy": -1.596}, "volume_above_measured_percent": 0.5, "vCPU_hours": 0.31, "longest_run": "Our DFT code, r²SCANh relaxation (10 atoms, 16 k-points, 4 steps): 32 s on 16 vCPUs (AMD EPYC)"}, {"method": "HSE06, corrected for spin–orbit coupling", "program": "our DFT code", "structure_from": "HSE06", "spin_orbit_shift_from": {"formation energy": "r²SCAN+SOC in our DFT code"}, "values": {"formation energy": -1.408}, "vCPU_hours": 0.62, "longest_run": "Our DFT code, r²SCAN+SOC single point with band energies (10 atoms, 3×3×3 k-mesh, with a search for the band edges over many further k-points): 74 s on 16 vCPUs (Intel Xeon)"}]}, "without_a_value": [{"methods": ["AM05 in VASP"], "why": "It ran, and gave no value of this that we count. Its report says: Elemental Cl couldn't be calculated in AM05, so there is no formation energy."}, {"methods": ["OFR2 in VASP"], "why": "Our set-up doesn't run it."}]}